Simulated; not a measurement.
{"formula": "YbVO4", "space_group": "I4_1/amd", "property": "relaxed structure and ground state", "method": {"name": "BEEF-vdW", "program": "VASP 6.6.1", "in_general": "The crystal is relaxed with density functional theory in VASP, a plane-wave PAW code, using BEEF-vdW, a nonlocal van der Waals functional that was trained on molecules, solids and surfaces, with spin. DFT starts from a learned potential's guess (PET-MAD or PET-OMat) where that lies near the starting structure, and from the starting structure too where the guess goes far. A few collinear magnetic orders are tried wherever a moment survives, and the relaxation keeps the starting symmetry unless such an order lowers it. All this is at 0 K, for perfectly ordered crystals, without zero-point energy, spin–orbit coupling or a Hubbard U. VASP gives the energies, forces and stresses, and our own optimiser moves the atoms and the cell, with the stress corrected for the finite cutoff.", "caveats": ["The ground state's runs didn't search the filling of the open d or f shell, so a state of lower energy, perhaps with a gap, may have been missed."]}, "notes": ["Yb's 4f electrons are in the valence. Functionals often place such levels poorly, and we haven't tested BEEF-vdW on them."], "caution": "Some of these results are doubtful; see the notes after them.", "structure": {"origin_choice": 2, "cell": {"a": 7.2, "c": 6.34}, "sites": [["Yb", "4a", 0, 0.75, 0.125], ["V", "4b", 0, 0.25, 0.375], ["O", "16h", 0, 0.0652, 0.2027]], "relaxed_in": "BEEF-vdW", "starting_structure": "a calculated one from the Materials Project", "before_relaxation": {"space_group": "I4_1/amd", "origin_choice": 2, "cell": {"a": 7.285, "c": 6.414}, "sites": [["Yb", "4a", 0, 0.75, 0.125], ["V", "4b", 0, 0.25, 0.375], ["O", "16h", 0, 0.0632, 0.2066]]}}, "values": {"volume_Å3_per_atom": 13.7, "density_g_per_cm3": 5.82, "formation_energy_eV_per_atom": -2.715, "band_gap_eV": 0.0, "magnetic_order": "ferromagnetic", "net_spin_moment_μB_per_formula_unit": 1.0, "largest_atomic_spin_moment_μB": 0.77}, "notes_on_the_results": {"notes": ["Relaxed YbVO₄: space group I4_1/amd, 12 atoms in the primitive cell, 13.70 Å³ per atom, 5.82 g/cm³", "Neighbours: Yb has 8 O (4 at 2.32 and 4 at 2.47 Å) [distorted YbO₈ triangular dodecahedron]. V has 4 O at 1.72 Å [VO₄ tetrahedron, angles 101 to 114°]. O has 1 V at 1.72 Å and 2 Yb at 2.32 and 2.47 Å. The shortest Yb–V distance is 3.17 Å, Yb–Yb 3.93 Å and V–V 3.93 Å.", "Formation energy: −2.715 eV per atom, from fcc Yb (space group Fm-3m), bcc V (space group Im-3m) and O₂ molecules.", "Magnetism: undecided, since the lowest states are too close to rank with confidence. One has opposed spins and no net moment, and the results here are for another, which is ferromagnetic, with a net moment of 1.00 μB per formula unit (μ₀M = 0.142 T). The moments within atomic spheres, whose radii are about 0.4 of each atom's shortest bond and so grow with it, are Yb 0.77, O 0.05 μB.", "This is the lowest state found from 12 collinear starts. On the structure relaxed from parallel spins, rougher runs with fewer k-points give the states these energies in meV per Yb, by the share of Yb–Yb pairs that are opposed: 1/4 at 3.93 Å, −3.2; parallel, 0; half at 3.93 Å, +3.9; 3/4 at 3.93 Å, +10.7; all at 3.93 Å, +16.4. With each relaxed and with the full k-points, the best other state lies 4.7 meV per Yb higher. The list leaves out the state without moments, which lies at +147.", "Band gap (BEEF-vdW): none, so it is a metal. The density of states at the Fermi level, averaged over about 0.1 eV, is 1.94 per eV per atom. Its spin polarisation is 100%, in favour of the minority spin. It is a half-metal: the majority spin has a gap of 3.11 eV, with the Fermi level 0.24 eV above the gap's lower edge."]}, "run_times": {"this_calculation": ["VASP, BEEF-vdW single point, 15 runs (12 atoms): from 89 s (5×5×5 k-mesh, light settings) to 16 min (5×5×5 k-mesh, spin-polarised, light settings) on 16 vCPUs, summing to 73 min.", "VASP, BEEF-vdW single point, 4 runs (24 atoms, spin-polarised): from 11 min (48 k-points, light settings) to 5.3 h (180 k-points) on 32 vCPUs, summing to 7.7 h.", "The learned potential PET-OMat, finite-difference Hessian to precondition DFT's relaxation, 4 runs: from 10 s to 12 s (both of those: 12 atoms) on 4 vCPUs (AMD EPYC), summing to 45 s.", "VASP, BEEF-vdW relaxation, 3 runs (12 atoms, spin-polarised): from 14 min (5×5×5 k-mesh, 4 steps) to 3.5 h (5×5×5 k-mesh, 10 steps) on 16 vCPUs (AMD EPYC), summing to 4.9 h.", "VASP, BEEF-vdW relaxation (24 atoms, 75 k-points, spin-polarised, 9 steps): 5.4 h on 32 vCPUs (AMD EPYC).", "VASP, BEEF-vdW single point with band energies (12 atoms, 360 k-points, bands at 98 k-points, spin-polarised): 10 min on 16 vCPUs (Intel Xeon).", "Together these used 522 vCPU-hours."]}}